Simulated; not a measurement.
{"film": "Mo", "face": "Mo(111)", "precursor": "Mo((CH3)3CN)2(N(CH3)2)2", "co_reactants": ["O2", "H2"], "about": "A calculated cycle of thermal atomic layer deposition (ALD), in growth on one face of the film itself, so it says nothing of nucleation on another material. Its values are calculated, and use a measurement only where they say so. The precursor and the process may never have been tried, and volatility wasn't calculated. * marks an adsorbed species, (g) a gas and (s) a solid. Formulas show which atoms are joined, and no multiple bonds.", "caveat": "In rev-vdW-DF2's tests of this slab with Cl, CO and an adatom, a finer k-mesh than the energies' moved an energy of adsorption by up to 0.03 eV (1.5%), a wider cell (where the site was the same) by 0.010 eV (0.6%), and more held layers by 0.06 eV (3.7%), where the percentages are of those energies' mean size.", "series": ["Thermal ALD on Mo(111) with O2 and then H2, in which the metal's precursor changes", "Thermal ALD on Mo(111) from Mo((CH3)3CN)2(N(CH3)2)2, in which the co-reactant changes", "Thermal ALD from Mo((CH3)3CN)2(N(CH3)2)2 and O2 and then H2, in which the film or its face changes"], "conditions": "Mo((CH3)3CN)2(N(CH3)2)2 at 10 Pa for 2 s, then O2 at 100 Pa for 10 s, then H2 at 100 Pa for 10 s, each followed by 5 s in vacuum.", "method": {"slab": "The slab was cut from the crystal at rev-vdW-DF2's lattice (a = 3.149 Å), and is 9.7 Å thick, with its lowest 50% of atoms held. In rev-vdW-DF2 its surface energy is 8% above that of the lowest face that was tried, (110).", "dft": "Plane-wave PAW DFT in our DFT code. Each adsorbed fragment and each step was calculated alone on a slab about 11 to 14 Å wide. Learned potentials proposed poses and paths, and rev-vdW-DF2 gave the structures and the adsorbates' harmonic vibrations. r²SCAN+rVV10, optB88-vdW and RPBE are single points on those. optB88-vdW is close kin to rev-vdW-DF2, so their agreement shows little. RPBE has no dispersion, and can leave a molecule unbound on those structures, which acts as a false barrier to its landing, so its kinetics means little for bulky precursors.", "network": "The steps were listed by rule: the loss of each ligand, the scissions of small fragments, chosen transfers of H and of ligands, and the ways to volatile products. A step outside that list may be faster. A metal complex or silane that any of our cycles doses is taken only in the pose in which it lands, even where a step makes it on the face. Some have a form that is lower by 0.2 to about 2 eV, so such a step can be far too slow. A larger ligand breaks down only by the one or two routes that a rough search with the learned potential PET-MAD found easiest, and takes H in one order. That choice matters: for one Ru precursor, adding other cycles' carbon fragments cut the growth 7 to 600 times, and the precursor's own deposition thousands of times.", "rates": "Harmonic transition-state theory, on the adsorbates' own modes less a saddle's lowest, with those under 50 cm⁻¹ raised to that, and ideal gases with their full entropy. There's no tunnelling, and equivalent paths count once. Diffusion and a molecule's landing in its adsorbed state are assumed to have no barrier. An atom joins or leaves a solid, with no barrier, as a bare adatom. On a flat face a lone one usually lies well above the solid, so the last ligand may leave more easily at a real step or island. A metal atom can also do so with one of the face's O, as at a kink, and in a further run with one halogen. Either can give etching, which may or may not be real. Where DFT's layers of a compound film's own elements, or of Al or Zn, gather into islands, atoms also pass straight between those and the solids, which can speed etching as well as growth, though a step's values are a lone adatom's. Other atoms first have to leave theirs.", "simulation": "Our own mean-field rate equations, with 15 sites a nm² and nothing fitted to measurements, ran from the clean face for up to 100 cycles. Residues can go on building up for thousands, so even a growth that isn't marked as still changing may later fall, or stop. By-products never return, one with a metal, Si or B but no C or H leaves no faster than its vapour pressure in that functional allows (where it isn't also a reactant, and the calculated solids and 100 Pa of O2 can make it up; RPBE's is often many powers of ten above the others', and can give false etching), and the face keeps its structure. In a cycle, residues stay on top and block the face, and a solid that their chemical potentials favour is only noted. The precursor was also run by itself, on the steps that all its cycles on this face share, and once more with its metal's carbides, nitrides, oxides and phosphides free to grow and one atomic layer of the film within reach. Any carbon of its own can also become graphite, with no barrier, in a third such run, and in no other. In those three its own O, and its N except on a nitride, are crowded as its other fragments are. No other solid has a surface of its own, so the model can miss the growth of an oxide that ends a real window. The cycles ended sooner only where they repeated exactly, or were very slow to integrate. Any others are marked as still changing if their deposit varied by over 5% plus 0.005 atoms a nm² in the last 30, unless they swing. A swing's mean can depend on the time steps. Bare foreign adatoms that are under 1e-20 a site name no solid, unless the face also holds islands of them, or bare carbon chains.", "crowding": "A fragment's binding weakens as in DFT's layers of it, or of one with the same two or more atoms other than H, and steeply beyond the densest, which a small cell can make too sharp for a large ligand. Any other, and NH3, is raised by the layer's spreading pressure times its van der Waals footprint, and if it's volatile by at most its binding. Any attraction in DFT's layers is left out, unless single atoms gather into islands. A gas with a calculated vapour pressure counts as volatile above 1e-4 Pa, a sharp switch that can itself start or stop the growth. Only this cycle's own layers lend their curves, so another cycle on this face may crowd the same fragment differently. A molecule that may lie on top of the layer takes almost no room, so one that evaporates slowly can pile up past a layer. A metal complex's saddle is raised as its reactants are, and any other by the mean of its two sides. There are no hydrogen bonds between unlike species, so NH3 and H2O are hindered too much. In 5678 of our rev-vdW-DF2 calculations of a fragment or a saddle in a layer of another, made after this rule was chosen, the mean rise was 0.52 eV, and 0.80 eV by this rule, whose mean error was 0.50 eV (77% of the rises' mean size). 40% of those layers were of O, CO, Cl or F, and 75% on pure metals. A full layer can jam, since a step's products need their whole size in it, which can give a false lack of growth. Growth can be very sensitive to those sizes: making one residue 7% smaller cut one cycle's a hundredfold, and giving fragments that differ only in H their own sizes, in place of one, moved some onsets by over 200 K, in several functionals alike. The model also assumes that H crowds only H, that bare metal atoms crowd only each other, that a co-reactant's own O, N, halogen, Si, B, Al or Zn species crowd only each other (but for O beside a halide or oxide precursor), and that all the rest crowd each other. In DFT's layers those groups do crowd each other. The assumption stands in for a real layer's defects and for reactions on top of it, so the groups' amounts can add up to more than a real face holds. One further run has a single group. Where a layer was calculated in two cells, and its lone fragment binds more strongly in the wider one than in the narrower, that gain is left out, as is any smaller repulsion. Here an adsorbed metal atom with two or more O and nothing else is crowded as those O are, since by its footprint it would take the place of a layer of O. DFT's few cells of such oxides among O crowd them less than that, so their escape may be underestimated."}, "checks_against_measurements": ["This model missed our pass mark against published processes (70% of each outcome right, and temperatures within 50 K, better than guessing their median and 75% in order). So did an earlier version, whose cases guided its changes. It ran at its own doses, on flat faces, and is fitted to no case, but wasn't built blind to any. Growth counted, self-limited or not, at any temperature that the paper tried, unless one foreign solid stayed favoured. The figures are rev-vdW-DF2's. Its new cases are too few for a pass. Of 6 processes that grew the metal, it grew it in 3, but all of those are just old cases with one more dose. In 6 that grew an oxide or a nitride, it grew no metal, but nothing else either. For 7 precursors, its temperatures of decomposition were a mean 219 K from the published ones (42% of the absolute temperature; +162 K with its sign), or 120 K (23%; +40 K) if their carbon can become graphite, against 85 K for guessing their median. Many of the published ones are only upper bounds, and one is disputed. On the old cases, which are no test of the changes, it grew the metal in 19 of the 24 that did (RPBE in 4, and rev-vdW-DF2 in 2 if every adsorbate crowds every other), and wrongly in 3 of the 11 that didn't. It was off by 78 K (16%; +58 K) in 18 lowest reported temperatures of growth, against 47 K for guessing, and by 267 K (50%; +255 K) in 8 of decomposition, or 126 K (24%; +37 K) with graphite, against 86 K. Temperatures outside 50 to 650 °C count as those ends, and without graphite 9 of the 15 precursors didn't decompose below 650 °C. Most of the processes that grew the metal burn the ligands of Ru, Rh or Ir, and none confirms the model's growth from a chloride, or of a silicide or an aluminide.", "The model also missed our pass mark on published processes for Co, Cu, Ni, Pt, W and four nitrides, with no silicide or aluminide among them. They were listed beforehand, but the model was then changed after runs on closely related cycles, and a few weren't calculated. In rev-vdW-DF2 it grew the metal in 13 of 15 that did (7 if every adsorbate crowds every other, and 4 in RPBE), though two of those were only a Cu precursor's own decomposition. The count stayed at 13 until more of nitrogen's steps were added, which made it 14, but that came after these results had been seen, so the gain is no test. It grew the metal in just 2 of 12 more that had been set aside as poorer tests. It grew a conducting nitride in 2 of 10 that did, and only from 450 °C. Of 28 that gave an oxide, another nitride or nothing, it wrongly grew the conductor in 11 (4 with that crowding), and nothing in 14. With O₂ or O₃ as the only co-reactant, all 12 processes of Co, Cu, Ni and W really gave oxides, but it gave the metal in 7. It was off by a mean 122 K (23% of the absolute temperature; +89 K with its sign) in 11 lowest reported temperatures of growth, most of all on the nitrides, against 79 K for guessing their median. In 11 temperatures of decomposition, many only bounds and none on Cu or Ni, it was off by 264 K (51%; +264 K), or 135 K (26%; +84 K) with graphite, against 66 K. Those figures count as 650 °C the 2 that didn't grow below that, and the 7 that didn't decompose (1 with graphite).", "Against the tabulated enthalpies of 26 whole reactions of 12 precursors (halides, carbonyls and RuO₄), for each molecule of precursor, the mean absolute error was 1.57 eV (47% of the mean size) in rev-vdW-DF2, 1.59 (47%) in r²SCAN+rVV10, 1.94 (57%) in optB88-vdW and 1.76 (52%) in RPBE. Every one was too far uphill in every method, so the methods' spread doesn't show this error. VASP repeated three of them in all but RPBE, and was a further 0.05 to 0.36 eV uphill (2% to 13% of the error). In rev-vdW-DF2, 93 differences between them of over 0.3 eV (5.1 on average) were 15% off, and 95% had the right sign. So rev-vdW-DF2 missed our pass mark (0.5 eV and 15%). For 3 that burn two precursors' ligands, the mean absolute error was 5.53 eV (8.9% of the mean size) in rev-vdW-DF2, 4.46 (7.1%) in r²SCAN+rVV10, 5.67 (9.1%) in optB88-vdW and 4.88 (7.8%) in RPBE. So rev-vdW-DF2 missed our pass mark (the same).", "Against 15 barriers of small molecules on Ru, Rh, Ir and NiAl, derived from measurements (three are those of functionals that match molecular beams, one of them RPBE), the mean absolute error was 0.41 eV (46% of the mean size) in rev-vdW-DF2, 0.50 (55%) in r²SCAN+rVV10, 0.35 (39%) in optB88-vdW and 0.16 (18%) in RPBE. On average rev-vdW-DF2 put the 7 from the gas 0.56 eV (77%) too low, the 5 splittings on the surface 0.29 eV (31%) too low and the 3 recombinations 0.28 eV (22%) too high. In rev-vdW-DF2, 29 differences between them of over 0.2 eV (0.87 on average) were 58% off, and 86% had the right sign. So rev-vdW-DF2 missed our pass mark (0.2 eV and 25%, with differences under 50% off and 85% right in sign). RPBE met it. Trends between faces are barely tested. No measured case had a halogen, a precursor or a large ligand, or was on Mo or a silicide.", "Against 9 binding energies of H, O and small molecules on Ru, Rh and Ir, derived from measurements, the mean absolute error was 0.33 eV (29% of the mean size) in rev-vdW-DF2, 0.49 (43%) in r²SCAN+rVV10, 0.33 (29%) in optB88-vdW and 0.29 (25%) in RPBE. In rev-vdW-DF2, all of them were too strong. RPBE's error is mostly that of NH₃ and two alkanes, which it binds too weakly or not at all. In rev-vdW-DF2, 7 differences between them of over 0.2 eV (0.61 on average) were 25% off, and 100% had the right sign. So rev-vdW-DF2 missed our pass mark (0.2 eV and 25%, with differences under 50% off and 85% right in sign). Trends between faces are barely tested. No measured case had a halogen, a precursor or a large ligand, or was on Mo or a compound."], "this_network": {"fragments": 110, "steps": {"with a saddle": 208, "with an estimated top": 1, "dropped, since a fragment of theirs falls apart by itself": 1}, "layers": 18}, "how_steps_are_given": "Each functional's list is the reaction energy and the barrier (electronic, in eV), and log10 of the rate constant per second at 200, 300 and 400 °C. All are for the bare face, and count from reactants that lie apart, so crowding changes them. A rate is the constant times each reactant's coverage, and a landing's is for one site at its dose's pressure. The bonds and the prefactor are rev-vdW-DF2's, and the prefactor goes with the electronic barrier at 300 °C. The lists of fastest steps rank only scissions, chosen transfers and desorption, and not additions or most other reverse steps, which may be faster.", "cycle": {"simulation": "rev-vdW-DF2's at 400 °C", "outcome": "self-limited growth", "its last cycle's balance for each Mo atom, to two figures, without traces but with side reactions, which an endless supply of gas can make huge": "Mo((CH3)3CN)2(N(CH3)2)2(g) + 6.1 O2(g) → Mo(s) + 1.9 CH3C(CH2)CH3(g) + 0.16 CH3NCH2(g) + 3.8 CO2(g) + 0.23 CO(g) + 2.5 H2(g) + 1.9 N2(g) + 4.4 H2O(g)", "route": "One closed route along that cycle's net flows, for one unit of Mo. Others run beside it, so its net reaction needn't be the balance. On balance this route takes up no H2.", "net": {"reaction": "Mo((CH3)3CN)2(N(CH3)2)2(g) + 4 O2(g) → Mo(s) + 2 CH3C(CH2)CH3(g) + 4 CO2(g) + 7 H2(g) + 2 N2(g)", "electronic energy, and free energy at 200, 300 and 400 °C with each gas at 1 bar, in eV": {"rev-vdW-DF2": [-12.03, -19.77, -21.06, -22.37], "r²SCAN+rVV10": [-11.19, -18.93, -20.22, -21.54], "optB88-vdW": [-12.09, -19.82, -21.12, -22.43], "RPBE": [-13.23, -20.96, -22.26, -23.57]}, "agreement": "The functionals agree on the sign at 300 °C, where they differ by up to 2.04 eV, or 10% of its mean size.", "by_other_methods": {"about": "Enthalpy at 298 K, partly from measurement. The gases and the solid's free atoms are in each method, in Gaussians, with rev-vdW-DF2's vibrations. The atoms condense by their elements' measured enthalpies of sublimation (CRC Handbook, 2000), and a compound forms from its elements in rev-vdW-DF2. It has no spin–orbit coupling, whose lowering of a heavy atom would put deposition further downhill. No rate or simulation uses it. Against the tabulated enthalpies of 12 reductions of gaseous halides and oxides by H₂, the mean absolute error was 0.46 eV (20% of the mean size) in ωB97M-V, 0.55 (23%) in ωB97M(2) and 0.35 (15%) in CCSD(T). So ωB97M-V missed our pass mark (0.5 eV and 15%). On the 26 reactions by which the slabs' methods were checked, the mean absolute error was 0.72 eV (21% of the mean size) in ωB97M-V, 0.85 (25%) in ωB97M(2) and 0.32 (9.4%) in CCSD(T). On the 3 that burn ligands, the mean absolute error was 1.68 eV (2.7% of the mean size) in ωB97M-V, 1.68 (2.7%) in ωB97M(2) and 0.32 (2.1%) in CCSD(T) (on the 1 that gave a value). No scored case had Rh or Ir.", "enthalpy_at_25_°C_eV": {"ωB97M-V": -15.64, "ωB97M(2)": -15.03}}}, "doses": [{"dose": "Mo((CH3)3CN)2(N(CH3)2)2", "sum": "Mo((CH3)3CN)2(N(CH3)2)2(g) → Mo(s) + 2 CH3C(CH2)CH3(g) + 7 H2(g) + 2 N2(g) + 2 C2*", "steps": [{"step": "Mo((CH3)3CN)2(N(CH3)2)2(g) → Mo((CH3)3CN)2(N(CH3)2)2*", "rev-vdW-DF2": [-4.77, 0.0, 3.7, 3.6, 3.6], "r²SCAN+rVV10": [-5.59, 0.0, 3.7, 3.6, 3.6], "optB88-vdW": [-4.68, 0.0, 3.7, 3.6, 3.6], "RPBE": [-0.34, 0.0, -3.6, -4.3, -4.7]}, {"step": "Mo((CH3)3CN)2(N(CH3)2)2* → Mo((CH3)3CN)2(CH3NCH2)(N(CH3)2)* + H*", "rev-vdW-DF2": [-0.84, 0.12, 12.4, 12.5, 12.5], "r²SCAN+rVV10": [-0.9, 0.13, 12.3, 12.4, 12.5], "optB88-vdW": [-0.79, 0.18, 11.8, 12.0, 12.1], "RPBE": [-0.71, 0.14, 12.2, 12.3, 12.4], "bonds_at_the_saddle": "C–H 1.47 Å", "log10_prefactor": 13.5}, {"step": "Mo((CH3)3CN)2(CH3NCH2)(N(CH3)2)* → Mo((CH3)3CN)2(N(CH3)2)* + CH3NCH2*", "rev-vdW-DF2": [-1.24, 0.16, 10.7, 11.0, 11.2], "r²SCAN+rVV10": [-1.22, 0.13, 11.0, 11.2, 11.4], "optB88-vdW": [-1.33, 0.16, 10.7, 11.0, 11.2], "RPBE": [-2.09, 0.05, 11.9, 12.0, 12.1], "bonds_at_the_saddle": "Mo–N 2.81 Å", "log10_prefactor": 12.4}, {"step": "Mo((CH3)3CN)2(N(CH3)2)* → Mo((CH3)3CN)2* + N(CH3)2*", "rev-vdW-DF2": [-0.87, 0.11, 12.4, 12.6, 12.7], "r²SCAN+rVV10": [-1.09, 0.09, 12.6, 12.7, 12.8], "optB88-vdW": [-0.73, 0.13, 12.2, 12.4, 12.6], "RPBE": [-0.65, 0.05, 13.0, 13.1, 13.1], "bonds_at_the_saddle": "Mo–N 2.70 Å", "log10_prefactor": 13.5}, {"step": "Mo((CH3)3CN)2* → Mo(CH3C(CH2)(CH3)N)((CH3)3CN)* + H*", "rev-vdW-DF2": [-0.08, 0.75, 6.7, 7.8, 8.6], "r²SCAN+rVV10": [-0.1, 0.83, 5.9, 7.1, 8.0], "optB88-vdW": [-0.09, 0.82, 6.0, 7.2, 8.1], "RPBE": [-0.04, 0.85, 5.7, 7.0, 7.9], "bonds_at_the_saddle": "C–H 1.61 Å", "log10_prefactor": 14.4}, {"step": "Mo(CH3C(CH2)(CH3)N)((CH3)3CN)* → Mo((CH3)3CN)* + CH3C(CH2)(CH3)N*", "rev-vdW-DF2": [0.6, 1.22, 0.4, 2.6, 4.2], "r²SCAN+rVV10": [0.59, 1.28, -0.2, 2.1, 3.7], "optB88-vdW": [0.71, 1.26, 0.0, 2.3, 3.9], "RPBE": [0.78, 1.29, -0.3, 2.0, 3.6], "bonds_at_the_saddle": "Mo–N 3.15 Å", "log10_prefactor": 13.4}, {"step": "N(CH3)2* → CH3NCH2* + H*", "rev-vdW-DF2": [-0.3, 0.61, 7.2, 8.2, 8.8], "r²SCAN+rVV10": [-0.33, 0.66, 6.7, 7.7, 8.5], "optB88-vdW": [-0.26, 0.68, 6.5, 7.6, 8.4], "RPBE": [-0.24, 0.64, 6.9, 7.9, 8.6], "bonds_at_the_saddle": "C–H 1.55 Å", "log10_prefactor": 13.6}, {"step": "CH3NCH2* → CH3NCH* + H*", "times": "2", "rev-vdW-DF2": [-0.12, 0.51, 9.1, 9.9, 10.4], "r²SCAN+rVV10": [-0.21, 0.52, 9.0, 9.8, 10.3], "optB88-vdW": [-0.04, 0.55, 8.7, 9.5, 10.1], "RPBE": [0.03, 0.49, 9.3, 10.1, 10.5], "bonds_at_the_saddle": "C–H 1.62 Å", "log10_prefactor": 14.3}, {"step": "CH3NCH* → CH3NC* + H*", "times": "2", "rev-vdW-DF2": [-0.39, 0.32, 10.4, 10.8, 11.1], "r²SCAN+rVV10": [-0.42, 0.34, 10.2, 10.7, 11.0], "optB88-vdW": [-0.38, 0.37, 9.9, 10.4, 10.8], "RPBE": [-0.42, 0.34, 10.2, 10.7, 11.0], "bonds_at_the_saddle": "C–H 1.44 Å", "log10_prefactor": 13.7}, {"step": "CH3NC* → CH2NC* + H*", "times": "2", "rev-vdW-DF2": [-0.07, 0.69, 6.4, 7.5, 8.2], "r²SCAN+rVV10": [-0.15, 0.68, 6.6, 7.6, 8.3], "optB88-vdW": [-0.03, 0.78, 5.5, 6.7, 7.6], "RPBE": [0.06, 0.85, 4.8, 6.1, 7.1], "bonds_at_the_saddle": "C–H 1.49 Å", "log10_prefactor": 13.6}, {"step": "CH2NC* → CHNC* + H*", "times": "2", "rev-vdW-DF2": [-0.32, 0.39, 10.1, 10.6, 10.9], "r²SCAN+rVV10": [-0.38, 0.38, 10.1, 10.6, 11.0], "optB88-vdW": [-0.3, 0.44, 9.6, 10.1, 10.6], "RPBE": [-0.4, 0.35, 10.5, 10.9, 11.2], "bonds_at_the_saddle": "C–H 1.51 Å", "log10_prefactor": 14.0}, {"step": "CHNC* → CN* + CH*", "times": "2", "rev-vdW-DF2": [-0.98, 0.66, 6.6, 7.7, 8.6], "r²SCAN+rVV10": [-1.08, 0.63, 6.9, 8.0, 8.8], "optB88-vdW": [-0.92, 0.7, 6.1, 7.3, 8.2], "RPBE": [-0.73, 0.83, 4.8, 6.2, 7.3], "bonds_at_the_saddle": "N–C 1.79 Å", "log10_prefactor": 13.5}, {"step": "CN* → C* + N*", "times": "2", "rev-vdW-DF2": [-0.18, 0.78, 5.0, 6.4, 7.4], "r²SCAN+rVV10": [-0.16, 0.86, 4.1, 5.7, 6.8], "optB88-vdW": [-0.2, 0.79, 5.0, 6.4, 7.4], "RPBE": [-0.17, 0.79, 4.9, 6.3, 7.3], "bonds_at_the_saddle": "C–N 1.98 Å", "log10_prefactor": 13.3}, {"step": "CH* → C* + H*", "times": "2", "rev-vdW-DF2": [0.03, 0.78, 6.3, 7.5, 8.4], "r²SCAN+rVV10": [-0.04, 0.78, 6.2, 7.5, 8.4], "optB88-vdW": [0.02, 0.84, 5.6, 7.0, 7.9], "RPBE": [0.0, 0.78, 6.3, 7.5, 8.4], "bonds_at_the_saddle": "C–H 1.49 Å", "log10_prefactor": 14.4}, {"step": "CH3C(CH2)(CH3)N* → CH3C(CH2)CH3* + N*", "times": "2", "rev-vdW-DF2": [-0.6, 0.42, 9.0, 9.8, 10.3], "r²SCAN+rVV10": [-0.61, 0.48, 8.4, 9.3, 9.9], "optB88-vdW": [-0.6, 0.4, 9.2, 10.0, 10.5], "RPBE": [-0.64, 0.36, 9.7, 10.4, 10.8], "bonds_at_the_saddle": "C–N 2.02 Å", "log10_prefactor": 13.5}, {"step": "CH3C(CH2)CH3* → CH3C(CH2)CH3(g)", "times": "2", "rev-vdW-DF2": [1.38, 1.38, 2.6, 5.2, 7.0], "r²SCAN+rVV10": [1.63, 1.63, -0.1, 3.0, 5.1], "optB88-vdW": [1.32, 1.32, 3.3, 5.7, 7.4], "RPBE": [0.14, 0.14, 13.0, 13.1, 13.1], "log10_prefactor": 17.3}, {"step": "2 N* → N2*", "times": "2", "rev-vdW-DF2": [1.75, 1.91, -6.9, -3.4, -0.9], "r²SCAN+rVV10": [1.78, 1.98, -7.8, -4.1, -1.5], "optB88-vdW": [1.78, 1.94, -7.2, -3.7, -1.1], "RPBE": [1.71, 1.89, -6.8, -3.3, -0.8], "bonds_at_the_saddle": "N–N 1.68 Å", "log10_prefactor": 13.3}, {"step": "N2* → N2(g)", "times": "2", "rev-vdW-DF2": [1.41, 1.41, 1.6, 4.1, 5.9], "r²SCAN+rVV10": [1.54, 1.54, 0.1, 2.9, 4.9], "optB88-vdW": [1.26, 1.26, 3.2, 5.4, 7.0], "RPBE": [0.43, 0.43, 12.0, 12.7, 13.1], "log10_prefactor": 16.5}, {"step": "2 H* → H2*", "times": "7", "rev-vdW-DF2": [0.9, 1.0, 2.9, 4.7, 6.0], "r²SCAN+rVV10": [1.05, 1.12, 1.6, 3.7, 5.1], "optB88-vdW": [0.91, 1.03, 2.6, 4.5, 5.8], "RPBE": [0.9, 1.0, 2.9, 4.7, 6.0], "bonds_at_the_saddle": "H–H 1.21 Å", "log10_prefactor": 13.5}, {"step": "H2* → H2(g)", "times": "7", "rev-vdW-DF2": [0.22, 0.22, 12.4, 12.7, 12.9], "r²SCAN+rVV10": [0.3, 0.3, 11.6, 12.0, 12.3], "optB88-vdW": [0.19, 0.19, 12.8, 13.0, 13.1], "RPBE": [0.03, 0.03, 13.0, 13.1, 13.1], "log10_prefactor": 14.7}, {"step": "MoO((CH3)3CN)* → MoO* + (CH3)3CN*", "rev-vdW-DF2": [0.72, 1.2, 0.1, 2.3, 3.9], "r²SCAN+rVV10": [0.81, 1.31, -1.0, 1.4, 3.1], "optB88-vdW": [0.75, 1.18, 0.3, 2.5, 4.0], "RPBE": [0.73, 1.15, 0.6, 2.7, 4.2], "bonds_at_the_saddle": "Mo–N 3.19 Å", "log10_prefactor": 12.9}, {"step": "(CH3)3CN* → CH3C(CH2)(CH3)N* + H*", "rev-vdW-DF2": [-0.18, 0.64, 7.3, 8.2, 8.8], "r²SCAN+rVV10": [-0.28, 0.65, 7.2, 8.1, 8.7], "optB88-vdW": [-0.11, 0.73, 6.3, 7.4, 8.1], "RPBE": [-0.01, 0.81, 5.5, 6.7, 7.6], "bonds_at_the_saddle": "C–H 1.54 Å", "log10_prefactor": 13.8}, {"step": "MoO* → Mo(s) + O*, as at a kink, with no saddle by assumption", "reaction_energy_eV": {"rev-vdW-DF2": -0.01, "r²SCAN+rVV10": -0.02, "optB88-vdW": 0.01, "RPBE": 0.3}}, {"step": "Mo((CH3)3CN)* + O* → MoO((CH3)3CN)*", "rev-vdW-DF2": [-0.66, 0.53, 7.0, 8.0, 8.7], "r²SCAN+rVV10": [-0.71, 0.62, 6.1, 7.3, 8.1], "optB88-vdW": [-0.68, 0.47, 7.6, 8.5, 9.2], "RPBE": [-0.73, 0.2, 10.5, 10.9, 11.2], "bonds_at_the_saddle": "Mo–O 2.94 Å", "log10_prefactor": 12.7}, {"step": "C* + O* → CO*", "times": "2", "rev-vdW-DF2": [0.9, 1.55, -2.9, -0.1, 1.9], "r²SCAN+rVV10": [0.99, 1.65, -4.0, -1.0, 1.2], "optB88-vdW": [0.9, 1.55, -3.0, -0.1, 1.9], "RPBE": [0.62, 1.44, -1.8, 0.8, 2.7], "bonds_at_the_saddle": "C–O 1.76 Å", "log10_prefactor": 13.5}, {"step": "CO* + C* → CCO*", "times": "2", "rev-vdW-DF2": [-0.58, 0.14, 10.9, 11.2, 11.4], "r²SCAN+rVV10": [-0.63, 0.12, 11.2, 11.4, 11.6], "optB88-vdW": [-0.54, 0.15, 10.9, 11.2, 11.4], "RPBE": [-0.52, 0.14, 11.0, 11.3, 11.5], "bonds_at_the_saddle": "C–C 2.15 Å", "log10_prefactor": 12.5}, {"step": "CCO* → C2* + O*", "times": "2", "rev-vdW-DF2": [-1.1, 0.66, 6.5, 7.6, 8.5], "r²SCAN+rVV10": [-1.18, 0.64, 6.6, 7.8, 8.6], "optB88-vdW": [-1.12, 0.63, 6.7, 7.9, 8.7], "RPBE": [-0.87, 0.75, 5.5, 6.8, 7.8], "bonds_at_the_saddle": "C–O 1.70 Å", "log10_prefactor": 13.4}]}, {"dose": "O2", "sum": "4 O2(g) + 2 C2* → 4 CO2(g)", "steps": [{"step": "O2(g) → 2 O*", "times": "4", "note": "No minimum was found for O2*, whose pieces stand for it.", "rev-vdW-DF2": [-7.51, 0.0, 5.2, 5.1, 5.1], "r²SCAN+rVV10": [-7.72, 0.0, 5.2, 5.1, 5.1], "optB88-vdW": [-7.55, 0.0, 5.2, 5.1, 5.1], "RPBE": [-6.36, 0.0, 5.2, 5.1, 5.1]}, {"step": "C2* + O* → CCO*", "times": "2", "rev-vdW-DF2": [1.1, 1.76, -5.7, -2.5, -0.2], "r²SCAN+rVV10": [1.18, 1.82, -6.4, -3.0, -0.7], "optB88-vdW": [1.12, 1.76, -5.7, -2.5, -0.2], "RPBE": [0.87, 1.62, -4.3, -1.2, 0.9], "bonds_at_the_saddle": "C–O 1.70 Å", "log10_prefactor": 13.0}, {"step": "CCO* → CO* + C*", "times": "2", "rev-vdW-DF2": [0.58, 0.72, 5.8, 7.1, 8.0], "r²SCAN+rVV10": [0.63, 0.75, 5.5, 6.9, 7.8], "optB88-vdW": [0.54, 0.69, 6.2, 7.4, 8.3], "RPBE": [0.52, 0.65, 6.6, 7.7, 8.6], "bonds_at_the_saddle": "C–C 2.15 Å", "log10_prefactor": 13.5}, {"step": "C* + O* → CO*", "times": "2", "values": "as above"}, {"step": "CO* + O* → CO2*", "times": "4", "rev-vdW-DF2": [0.59, 1.16, 0.4, 2.6, 4.1], "r²SCAN+rVV10": [0.58, 1.12, 0.9, 2.9, 4.4], "optB88-vdW": [0.52, 1.18, 0.2, 2.4, 4.0], "RPBE": [0.25, 1.17, 0.3, 2.5, 4.0], "bonds_at_the_saddle": "O–C 1.57 Å", "log10_prefactor": 12.8}, {"step": "CO2* → CO2(g)", "times": "4", "rev-vdW-DF2": [2.0, 2.0, -4.9, -1.3, 1.3], "r²SCAN+rVV10": [2.23, 2.23, -7.4, -3.3, -0.4], "optB88-vdW": [2.03, 2.03, -5.2, -1.5, 1.1], "RPBE": [1.29, 1.29, 2.6, 5.0, 6.6], "log10_prefactor": 16.4}]}]}, "competing_reactions": {"fastest_steps_of_each_reactant_and_ligand": {"Mo((CH3)3CN)2(N(CH3)2)2*": [{"step": "Mo((CH3)3CN)2(N(CH3)2)2* + H* → Mo((CH3)3CN)2(N(CH3)2)* + HN(CH3)2*", "note": "Its top isn't a converged saddle, but is held where a learned potential's was.", "rev-vdW-DF2": [-1.17, 0.0, 13.0, 13.1, 13.1], "r²SCAN+rVV10": [-1.02, 0.0, 13.0, 13.1, 13.1], "optB88-vdW": [-1.26, 0.08, 12.5, 12.6, 12.6], "RPBE": [-2.31, 0.0, 13.0, 13.1, 13.1], "log10_prefactor": 13.1}, {"step": "Mo((CH3)3CN)2(N(CH3)2)2* → Mo((CH3)3CN)2(CH3NCH2)(N(CH3)2)* + H*", "values": "as above"}, {"step": "Mo((CH3)3CN)2(N(CH3)2)2* → Mo((CH3)3CN)(N(CH3)2)2* + (CH3)3CN*", "rev-vdW-DF2": [-1.7, 0.15, 10.8, 11.2, 11.5], "r²SCAN+rVV10": [-1.6, 0.2, 10.3, 10.8, 11.1], "optB88-vdW": [-1.74, 0.09, 11.5, 11.8, 11.9], "RPBE": [-2.6, 0.02, 12.3, 12.4, 12.5], "bonds_at_the_saddle": "Mo–N 2.60 Å", "log10_prefactor": 12.5}, {"step": "Mo((CH3)3CN)2(N(CH3)2)2* → Mo((CH3)3CN)2(N(CH3)2)2(g)", "rev-vdW-DF2": [4.77, 4.77, -26.9, -17.9, -11.7], "r²SCAN+rVV10": [5.59, 5.59, -35.5, -25.1, -17.8], "optB88-vdW": [4.68, 4.68, -25.9, -17.2, -11.1], "RPBE": [0.34, 0.34, 13.0, 13.1, 13.1], "log10_prefactor": 24.0}], "H2*": [{"step": "H2* → H2(g)", "values": "as above"}, {"step": "H2* → 2 H*", "rev-vdW-DF2": [-0.9, 0.1, 12.6, 12.6, 12.7], "r²SCAN+rVV10": [-1.05, 0.07, 12.9, 12.9, 12.9], "optB88-vdW": [-0.91, 0.12, 12.4, 12.5, 12.5], "RPBE": [-0.9, 0.1, 12.6, 12.6, 12.7], "bonds_at_the_saddle": "H–H 1.21 Å", "log10_prefactor": 13.5}], "(CH3)3CN*": [{"step": "(CH3)3CN* → CH3C(CH2)(CH3)N* + H*", "values": "as above"}, {"step": "(CH3)3CN* + O* → CH3C(CH2)(CH3)N* + OH*", "rev-vdW-DF2": [0.44, 1.02, 3.0, 4.6, 5.8], "r²SCAN+rVV10": [0.36, 1.04, 2.8, 4.5, 5.7], "optB88-vdW": [0.49, 1.07, 2.4, 4.2, 5.4], "RPBE": [0.39, 1.02, 3.1, 4.7, 5.8], "bonds_at_the_saddle": "C–H 1.48 Å, H–O 1.25 Å", "log10_prefactor": 13.6}], "N(CH3)2*": [{"step": "N(CH3)2* → CH3NCH2* + H*", "values": "as above"}]}, "the_precursor_alone": {"about": "One dose and purge of the precursor on the clean face at 400 °C, in rev-vdW-DF2's simulation.", "gases_given_off_less_taken_up_per_nm2": {"H2(g)": 19, "N2(g)": 5.0, "CH3C(CH2)CH3(g)": 4.9, "Mo((CH3)3CN)2(N(CH3)2)2(g)": -2.6, "CH3NCH2(g)": 0.34, "HN(CH3)2(g)": 0.081}, "left_on_each_nm2": {"C2*": 5.6, "Mo*": 0.97, "N*": 0.21, "C*": 0.059}, "one_of_its_routes": "Mo((CH3)3CN)2(N(CH3)2)2(g) → Mo(s) + 2 CH3C(CH2)CH3(g) + 7 H2(g) + 2 N2(g) + 2 C2*", "steps": [{"step": "Mo((CH3)3CN)2(N(CH3)2)2(g) → Mo((CH3)3CN)2(N(CH3)2)2*", "values": "as above"}, {"step": "Mo((CH3)3CN)2(N(CH3)2)2* → Mo((CH3)3CN)2(CH3NCH2)(N(CH3)2)* + H*", "values": "as above"}, {"step": "Mo((CH3)3CN)2(CH3NCH2)(N(CH3)2)* → Mo((CH3)3CN)2(N(CH3)2)* + CH3NCH2*", "values": "as above"}, {"step": "Mo((CH3)3CN)2(N(CH3)2)* → Mo((CH3)3CN)2* + N(CH3)2*", "values": "as above"}, {"step": "Mo((CH3)3CN)2* → Mo(CH3C(CH2)(CH3)N)((CH3)3CN)* + H*", "values": "as above"}, {"step": "Mo(CH3C(CH2)(CH3)N)((CH3)3CN)* → Mo((CH3)3CN)* + CH3C(CH2)(CH3)N*", "values": "as above"}, {"step": "Mo((CH3)3CN)* → Mo(CH3C(CH2)(CH3)N)* + H*", "rev-vdW-DF2": [-0.09, 0.8, 5.7, 6.9, 7.8], "r²SCAN+rVV10": [-0.18, 0.87, 5.0, 6.3, 7.3], "optB88-vdW": [-0.02, 0.88, 4.9, 6.2, 7.2], "RPBE": [0.05, 0.91, 4.5, 6.0, 7.0], "bonds_at_the_saddle": "C–H 1.63 Å", "log10_prefactor": 14.0}, {"step": "Mo(CH3C(CH2)(CH3)N)* → Mo* + CH3C(CH2)(CH3)N*", "rev-vdW-DF2": [0.17, 0.8, 4.7, 6.2, 7.2], "r²SCAN+rVV10": [0.24, 0.92, 3.5, 5.2, 6.4], "optB88-vdW": [0.18, 0.75, 5.3, 6.7, 7.6], "RPBE": [0.41, 0.86, 4.2, 5.7, 6.8], "bonds_at_the_saddle": "Mo–N 2.99 Å", "log10_prefactor": 13.3}, {"step": "CH3C(CH2)(CH3)N* → CH3C(CH2)CH3* + N*", "times": "2", "values": "as above"}, {"step": "CH3C(CH2)CH3* → CH3C(CH2)CH3(g)", "times": "2", "values": "as above"}, {"step": "N(CH3)2* → CH3NCH2* + H*", "values": "as above"}, {"step": "CH3NCH2* → CH3NCH* + H*", "times": "2", "values": "as above"}, {"step": "CH3NCH* → CH3NC* + H*", "times": "2", "values": "as above"}, {"step": "CH3NC* → CH2NC* + H*", "times": "2", "values": "as above"}, {"step": "CH2NC* → CHNC* + H*", "times": "2", "values": "as above"}, {"step": "CHNC* → CN* + CH*", "times": "2", "values": "as above"}, {"step": "CN* → C* + N*", "times": "2", "values": "as above"}, {"step": "CH* → C* + H*", "times": "2", "values": "as above"}, {"step": "2 C* → C2*", "times": "2", "rev-vdW-DF2": [-0.78, 1.27, -0.8, 1.6, 3.3], "r²SCAN+rVV10": [-0.82, 1.28, -0.8, 1.6, 3.2], "optB88-vdW": [-0.76, 1.18, 0.2, 2.4, 4.0], "RPBE": [-0.76, 1.16, 0.5, 2.6, 4.2], "bonds_at_the_saddle": "C–C 3.21 Å", "log10_prefactor": 12.8}, {"step": "2 H* → H2*", "times": "7", "values": "as above"}, {"step": "H2* → H2(g)", "times": "7", "values": "as above"}, {"step": "2 N* → N2*", "times": "2", "values": "as above"}, {"step": "N2* → N2(g)", "times": "2", "values": "as above"}, {"step": "Mo* → Mo(s)", "reaction_energy_eV": {"rev-vdW-DF2": -0.21, "r²SCAN+rVV10": -0.24, "optB88-vdW": -0.19, "RPBE": -0.17}}]}, "by_thermodynamics": {"about": "Each reactant's most favourable overall reaction by itself or with the film, whatever its rate, among the calculated solids and this network's gases, by rev-vdW-DF2's free energy at 300 °C.", "Mo((CH3)3CN)2(N(CH3)2)2": {"reaction": "31 Mo(s) + Mo((CH3)3CN)2(N(CH3)2)2(g) → 12 Mo2C(s) + 4 Mo2N(s) + 15 H2(g)", "electronic energy, and free energy at 200, 300 and 400 °C with each gas at 1 bar, in eV": {"rev-vdW-DF2": [-6.05, -17.39, -19.0, -20.66], "r²SCAN+rVV10": [-3.87, -15.22, -16.82, -18.49], "optB88-vdW": [-5.37, -16.71, -18.32, -19.98], "RPBE": [-0.88, -12.23, -13.83, -15.5]}, "agreement": "The functionals agree on the sign at 300 °C, where they differ by up to 5.17 eV, or 30% of its mean size."}, "O2": {"reaction": "Mo(s) + O2(g) → MoO2(s)", "electronic energy, and free energy at 200, 300 and 400 °C with each gas at 1 bar, in eV": {"rev-vdW-DF2": [-6.27, -5.32, -5.13, -4.94], "r²SCAN+rVV10": [-6.48, -5.53, -5.34, -5.15], "optB88-vdW": [-6.56, -5.61, -5.42, -5.23], "RPBE": [-5.19, -4.23, -4.04, -3.86]}, "agreement": "The functionals agree on the sign at 300 °C, where they differ by up to 1.38 eV, or 28% of its mean size."}, "H2": "none"}, "decomposition_in_the_gas": {"method": "Single points in Gaussian bases in our DFT code, on PBE0-D3(BJ) structures, for the single steps that a search with the learned potential OrbMol-v2 found likeliest. Saddles have transition-state theory's rates, and bonds that break without one a ceiling, from rejoining at every collision. The rates are for 10 Pa of the vapour in 100 Pa of N2, and are forward ones alone, so less is lost where the products rejoin. Surfaces, chains and routes of several steps aren't counted, and can be far faster. Against 5 measured rates of silanes' and aluminium alkyls' eliminations at high pressure, the rates were off by a mean factor of 18.1 in ωB97M-V, 19.8 in PBE0-D3(BJ) and 86.0 in r²SCAN-D4. As free-energy barriers, in ωB97M-V, 8 differences between them of over 0.2 eV (0.68 on average) were 29% off, and 100% had the right sign. So ωB97M-V missed our pass mark (tenfold, with differences under 50% off and 85% right in sign). No transition metal's rate was checked, nor the slowing at low pressure. These rates aren't in the simulation.", "Mo((CH3)3CN)2(N(CH3)2)2": {"fastest_at_400_°C": "Mo((CH3)3CN)2(N(CH3)2)2 → Mo(CH3C(CH3)N)((CH3)3CN)(N(CH3)2)2 + CH3", "log10 of a ceiling on the calculated channels' forward rate per second at 200, 300 and 400 °C": {"ωB97M-V": [-6.4, -2.9, 0.1], "PBE0-D3(BJ)": [-5.2, -2.0, 0.5], "r²SCAN-D4": [-5.2, -1.6, 1.5], "ωB97M(2)": [-6.3, -3.0, -0.6]}}, "O2": {"fastest_at_400_°C": "O2 → 2 O", "log10 of a ceiling on the calculated channels' forward rate per second at 200, 300 and 400 °C": {"ωB97M-V": [-48.3, -38.7, -32.0], "PBE0-D3(BJ)": [-49.1, -39.4, -32.5], "r²SCAN-D4": [-51.4, -41.2, -34.1], "ωB97M(2)": [-47.9, -38.4, -31.7], "CCSD(T)": [-45.8, -36.6, -30.2]}}, "H2": {"fastest_at_400_°C": "H2 → 2 H", "log10 of a ceiling on the calculated channels' forward rate per second at 200, 300 and 400 °C": {"ωB97M-V": [-39.8, -31.6, -25.8], "PBE0-D3(BJ)": [-38.0, -30.1, -24.5], "r²SCAN-D4": [-39.4, -31.3, -25.6], "ωB97M(2)": [-39.8, -31.6, -25.8], "CCSD(T)": [-40.2, -31.9, -26.1]}}}}, "simulated_growth": {"about": "Simulated every 25 °C. Growth is the metal's atoms a nm² in the last cycle, and counts from 0.15. It's unlimited, as in chemical vapour deposition, if it's over 30 or if a dose of the precursor by itself still deposits over a quarter as much after 200 to 1,900 s of it, on the shared steps, which lack any traps or routes that this cycle's add. That deposit may then still be changing, by tenfold or more. What one reactant deposits otherwise is named at about that share, and etching is a net loss of the metal. Such rates assume an endless supply of gas. Self-limited growth needn't be saturated, since the cycle may clear the residues that stop a reactant by itself. A window is where growth is self-limited, the metal's share of the deposit is within 9 at.% of the film's, the precursor doesn't go on depositing with its residues, and no foreign solid is named. One is named only if it's favoured at the end of every dose (in unlimited growth, of the precursor's), among the elements and the incomplete set of compounds, nearly all binary, that were calculated. The face also has to hold over one atom a nm² of each of its foreign elements, even if only in whole ligands, so a solid may be favoured within a window too. Of several, the one that gains most for each of its atoms is named, though another may be more stable. All four functionals put every checked deposition from a halide, a carbonyl or RuO4 too far uphill, by about half of its enthalpy's mean size, so a lack of growth, or etching, may be false even where they agree.", "doubt": "The precursor's carbon has no sink in the model's main runs, so any that stays shuts the face, and limits the growth by assumption. A lack of deposition by the precursor alone, or a window's upper end, is therefore no sign that it's stable. In the other limit, if its carbon can also become graphite with no barrier, which may be too easy, the precursor alone first goes on depositing at 225 °C in rev-vdW-DF2. Only bare C atoms and chains become graphite, so any other fragments can jam the face, and delay that by over 100 K. MoO3 leaves as fast as its vapour pressure in the model allows at 625 to 650 °C in rev-vdW-DF2; 300 to 375 °C in RPBE. That rate is an upper bound, and the pressure can be several powers of ten off, so any etching, onset or end of growth there is unsure. At 325 °C in RPBE the cycles don't settle, but swing, and their mean is given. Such swings need the model's uniform layer, and may not be real. Up to 400 °C the film is etched as MoO3 in only some functionals (325 to 400 °C in RPBE), so that may be their error. At 325 °C that gas's vapour pressure is about 1e-17 Pa in rev-vdW-DF2, 1e-21 Pa in r²SCAN+rVV10, 1e-19 Pa in optB88-vdW and 1e-6 Pa in RPBE. Near or below the simulated amounts of O*, DFT's layers rebuild the face or react, so their saturation is unsure, and a real face may go on reacting. Whether rev-vdW-DF2 has a window rests on which adsorbates are assumed to crowd each other.", "rev-vdW-DF2": {"outcomes": {"50 to 300 °C": "no growth of Mo, with solid MoO2 favoured", "325 to 350 °C": "no growth of Mo", "375 to 650 °C": "self-limited growth"}, "°C": [100, 150, 200, 250, 300, 350, 400], "Mo in a cycle": [0, 0, 0, 0, 0, 0.14, 2.8], "Mo from the precursor alone, with no sink for its carbon": [0, 0.0072, 0, 0.026, 0, 0, 0], "Mo from the precursor alone, if its residues can form solids, and its carbon graphite, with no barrier": [0.0074, 0.011, 0.027, 0.59, 18, 35], "C left in broken ligands by its first dose": [7.8, 7.4, 5.5, 5.7, 6.4, 9.6, 11], "at_350_°C_where_the_cycles_give_no_growth": {"left_on_each_nm2": {"MoO2*": 3.2, "MoO((CH3)3CN)*": 2.2, "O*": 1.4}, "most_limiting_step": "Mo((CH3)3CN)* → Mo(CH3C(CH2)(CH3)N)* + H*, in the dose and purge of Mo((CH3)3CN)2(N(CH3)2)2. Its barrier on the bare face is 0.80 eV. Made ten times faster both ways, it raises the growth a few cycles later from 0.14 to 0.95, the most of 47 tried that pile up no residue. Over the last 20 of 200 more cycles the mean growth is 1 with that haste, and 0.14 without."}}, "r²SCAN+rVV10": {"outcomes": {"50 to 350 °C": "no growth of Mo, with solid MoO2 favoured", "375 to 650 °C": "self-limited growth"}, "°C": [100, 150, 200, 250, 300, 350, 400], "Mo in a cycle": [0, 0, 0, 0, 0, 0, 1.4], "Mo from the precursor alone, with no sink for its carbon": [0, 0.024, 0, 0.0097, 0.0096, 0, 0], "Mo from the precursor alone, if its residues can form solids, and its carbon graphite, with no barrier": [0, 0.021, 0.0061, 0.26, 2.3, 14, 58], "C left in broken ligands by its first dose": [7.9, 7.5, 4.6, 6.4, 6.5, 8.3, 11], "at_350_°C_where_the_cycles_give_no_growth": {"left_on_each_nm2": {"O*": 11, "MoO2*": 2.8}}}, "optB88-vdW": {"outcomes": {"50 to 400 °C": "no growth of Mo, with solid MoO2 favoured", "425 to 650 °C": "self-limited growth"}, "°C": [100, 150, 200, 250, 300, 350, 400], "Mo in a cycle": [0, 0, 0, 0, 0, 0, 0], "Mo from the precursor alone, with no sink for its carbon": [0, 0.025, 0, 0.029, 0.012, 0, 0], "Mo from the precursor alone, if its residues can form solids, and its carbon graphite, with no barrier": [0, 0.023, 0.012, 0.24, 1.6, 9.3, 45], "C left in broken ligands by its first dose": [7.7, 7.3, 4.6, 5.6, 6.2, 8.5, 11], "at_400_°C_where_the_cycles_give_no_growth": {"most_limiting_step": "OH* + H* → H2O*, in the dose and purge of H2. Its barrier on the bare face is 1.59 eV. Made ten times faster both ways, it raises the growth a few cycles later from 4.3e-06 to 0.012, the most of 5 tried that pile up no residue. Over the last 20 of 200 more cycles the mean growth is 0.0037 with that haste, and 3.7e-06 without."}}, "RPBE": {"outcomes": {"50 to 300 °C": "no growth of Mo, with solid Mo4O11 favoured", "325 to 400 °C": "etching, with solid Mo4O11 favoured", "425 to 650 °C": "etching"}, "°C": [100, 150, 200, 250, 300, 350, 400], "Mo in a cycle": [0, 0, 0, -0.0061, -0.1, -2.7, -6.2], "Mo from the precursor alone, with no sink for its carbon": [0, 0, 0, 0, 0, 0, 0], "Mo from the precursor alone, if its residues can form solids, and its carbon graphite, with no barrier": [0, 0, 0, 0, 0, 0, 0], "where_the_layer_swings_from_cycle_to_cycle_so_that_the_last_ones'_mean_is_given": "325 °C", "C left in broken ligands by its first dose": [0.16, 0.043, 0.011, 0, 0, 0, 0], "at_300_°C_where_the_cycles_give_no_growth": {"left_on_each_nm2": {"MoO3*": 4.6, "O*": 4.6, "Mo*": 1.1, "N*": 0.095}}}, "rev-vdW-DF2, if every adsorbate crowds every other": {"50 °C": "no growth of Mo, with solid C favoured", "75 °C": "no growth of Mo, with solid MoO2 favoured", "100 to 200 °C": "no growth of Mo, with solid C favoured", "225 to 250 °C": "no growth of Mo, with solid C favoured; the precursor by itself deposits more if its residues can form MoN", "275 °C": "no growth of Mo, with solid C favoured; the precursor by itself deposits more if its residues can form Mo2C", "300 to 400 °C": "no growth of Mo, with solid C favoured", "425 °C": "no growth of Mo, with solid C favoured; the precursor by itself deposits more if its residues can form MoC", "450 to 550 °C": "no growth of Mo, with solid MoO2 favoured; the precursor by itself deposits more if its residues can form MoC", "575 to 600 °C": "self-limited growth, with solid Mo2C favoured", "625 to 650 °C": "self-limited growth"}}, "one_simulated_cycle": {"about": "Cycle 7 of rev-vdW-DF2's simulation at 400 °C, on each nm². Only the largest amounts are given.", "doses": [{"dose": "Mo((CH3)3CN)2(N(CH3)2)2", "gases_given_off_less_taken_up": {"H2(g)": 19, "N2(g)": 5.3, "CH3C(CH2)CH3(g)": 5.3, "Mo((CH3)3CN)2(N(CH3)2)2(g)": -2.8, "CO(g)": 0.65, "CH3NCH2(g)": 0.45, "HN(CH3)2(g)": 0.063}, "left_after_its_purge": {"C2*": 5.2, "MoO2*": 3.0, "O*": 1.6, "MoO3*": 1.1, "Mo*": 0.97, "N*": 0.64}}, {"dose": "O2", "gases_given_off_less_taken_up": {"O2(g)": -17, "CO2(g)": 10}, "left_after_its_purge": {"O*": 13, "MoO3*": 3.0, "MoO2*": 1.0, "Mo*": 0.97, "N*": 0.64}}, {"dose": "H2", "gases_given_off_less_taken_up": {"H2O(g)": 12, "H2(g)": -12}, "left_after_its_purge": {"MoO2*": 3.2, "O*": 1.6, "MoO3*": 1.2, "Mo*": 0.97, "N*": 0.64}}]}, "simulated_window_up_to_400_°C": {"rev-vdW-DF2": "375 to 400 °C", "r²SCAN+rVV10": "375 to 400 °C", "optB88-vdW": "none", "RPBE": "none", "agreement": "The functionals disagree on whether there is one.", "rev-vdW-DF2, if every adsorbate crowds every other": "none", "what the precursor's own deposition leaves of each window if its carbon can also become graphite with no barrier": {"rev-vdW-DF2": "none", "r²SCAN+rVV10": "none"}, "caveat": "Within rev-vdW-DF2's window, a long dose of the precursor by itself favours solid MoC. It might go on decomposing on that solid, which the model can't show, so a real window may end far lower.", "solids_within_a_cycle": "At 400 °C rev-vdW-DF2 favours solid MoC after Mo((CH3)3CN)2(N(CH3)2)2, by 0.28 eV an atom; and MoO2 after O2, by 1.51 eV an atom. The model keeps such atoms on top, for another dose to remove, so a real film may be less pure, or that solid."}}